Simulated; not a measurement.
{"fragment": "F", "formula": "F", "covered_by": "C*, 12 in the cell, or 8.6 a nm²", "face": "Al₃Ta(110)", "about": "Part of a network of reactions for the thermal atomic layer deposition of Al3Ta on itself. The slab was cut from the crystal at rev-vdW-DF2's lattice (a = 3.846, c = 8.550 Å), and is 8.1 Å thick, with its lowest 57% of atoms held and Al outermost. In rev-vdW-DF2 it had the lowest surface energy of 23 endings of 9 low-index faces that aren't polar, each in its smallest cell, at chemical potentials midway between those of the film's equilibria with its two neighbouring solids. In rev-vdW-DF2's tests of this slab with Cl, CO and an adatom, a finer k-mesh than the energies' moved an energy of adsorption by up to 0.01 eV (0.7%), a wider cell (where the site was the same) by 0.01 eV (0.6%), and more held layers by 0.04 eV (2.3%), where the percentages are of those energies' mean size.", "method": "Plane-wave PAW DFT in our DFT code. rev-vdW-DF2 made the structures and vibrations, from starts that learned potentials proposed, and r²SCAN+rVV10, optB88-vdW and RPBE are single points on those structures. optB88-vdW is close kin to rev-vdW-DF2, so their agreement shows little. RPBE has no dispersion, so it binds large fragments too weakly, to the slab and to each other. A star marks what is adsorbed. Energies are electronic, with no zero-point energy unless they say so. PET-MAD ran with D3 dispersion. The slab is Al66Ta18, with its lowest 48 atoms held, in a cell of 1.40 nm² by 22.5 Å, with a dipole correction. Its k-mesh is 2×2 shifted for structures and 3×3 for energies, which are extrapolated from a Gaussian smearing of 0.2 eV. Each energy had a search for lower electronic states. rev-vdW-DF2's also tested for a magnet, and the other methods have spin only where it found one. In a bond or a structure the slab's atoms are marked (s) and the layer's (l), and z is from the slab's highest atom under the layer alone. Atoms count as bonded within 1.22 times the sum of their covalent radii plus 0.1 Å, and hollows of different stacking aren't told apart. Wavenumbers are with the slab held still, so by the reduced mass the stretch of a bond to one of its atoms is too low, by up to about half where that atom is much the lighter. The layer is held still too, so the stretch of a heavy atom's bond to one of its light atoms can be several times too low. The layer's copies are spectators, and whatever the equation names is added to them. Every structure has that same count, which stay whole on the slab but are arranged anew, and its energy is taken against the layer alone, as its own search arranged it, which needn't be the lowest way. What is added can squeeze the spectators into the rest of a small cell, which can cost more than on a wide face at this coverage. Only a metal atom that is added, bare or in a complex, may bond to spectators, and not if one of its ligands is their like. Any other bond to one counts as another species, and so as another step. Whether such a layer would form, or last at a process's temperature, isn't tested here.", "the_layer_alone_in_rev-vdW-DF2": {"copies_by_their_bonds": {"C to 4 Al and 1 Ta": 6, "C to 3 Al and 1 Ta": 3, "C to 4 Al and 2 Ta": 1, "C to 5 Al and 2 Ta": 1, "C to 5 Al and 1 Ta": 1}, "copies_under_a_slab_atom": 8, "it_rebuilds_the_face": "It moves atoms of the slab by up to about 1.7 Å."}, "known_errors": ["Against 9 binding energies of H, O and small molecules on Ru, Rh and Ir, derived from measurements, the mean absolute error was 0.33 eV (29% of the mean size) in rev-vdW-DF2, 0.49 (43%) in r²SCAN+rVV10, 0.33 (29%) in optB88-vdW and 0.29 (25%) in RPBE. In rev-vdW-DF2, all of them were too strong. RPBE's error is mostly that of NH₃ and two alkanes, which it binds too weakly or not at all. In rev-vdW-DF2, 7 differences between them of over 0.2 eV (0.61 on average) were 25% off, and 100% had the right sign. So rev-vdW-DF2 missed our pass mark (0.2 eV and 25%, with differences under 50% off and 85% right in sign). Trends between faces are barely tested. No measured case had a halogen, a precursor or a large ligand, or was on Mo or a compound.", "That check is of clean faces. Among spectators only two values were checked, water's binding among O on Ru and CO's barrier to burning among O on Rh (with 0.44 of a layer, against the measured 0.5), and the mean absolute error was 0.18 eV (20% of the mean size) in rev-vdW-DF2, 0.33 (37%) in r²SCAN+rVV10, 0.18 (21%) in optB88-vdW and 0.27 (30%) in RPBE. These are too few for a pass.", "A lower arrangement may exist. A fragment that is no step's reactant has seldom had such a start.", "Of 161 random states and tops on covered faces, a search twice as long from another seed found one lower by over 0.1 eV for 29 (18%), by 1.12 eV at most, and only a higher one for 25. It found one for 1 of the 2 that had none.", "In 14 random cases with no spin in the narrower cells, VASP's r²SCAN+rVV10 gave the saddles' heights over their two ends within 0.008 eV of this program's on average (1.0% of their mean size), and 0.04 eV at worst."], "search": "The learned potential PET-MAD relaxed 124 starts, and then 64 changes to the lowest. Some were set aside, as two spectators came within bonding distance (65 starts); one of the slab's atoms left its site (1 start). Another learned potential relaxed the lowest again. DFT relaxed 5 of the proposed structures.", "reaction": "F(g) → F*", "its_energy_eV": {"covered": {"rev-vdW-DF2": -6.58, "r²SCAN+rVV10": -6.67, "optB88-vdW": -6.59, "RPBE": -6.12, "range": "0.55 eV, 8% of their mean size (0.09 eV without RPBE)", "signs": "agree"}, "clean": {"rev-vdW-DF2": -5.58, "r²SCAN+rVV10": -5.42, "optB88-vdW": -5.59, "RPBE": -5.12}}, "rise_from_the_clean_face_eV": {"rev-vdW-DF2": -1.0, "r²SCAN+rVV10": -1.25, "optB88-vdW": -1.0, "RPBE": -0.99, "range": "0.26 eV, 25% of their mean size (0.25 eV without RPBE)", "signs": "agree"}, "in_rev-vdW-DF2": {"bonded": "F to 2 Al", "bonded_on_the_clean_face": "F to 2 Al", "bonds_to_the_slab_Å": {"F1–Al(s)": [1.88, 1.9]}, "bader_charge_e": "not given, as its basins were doubtful", "work_function_eV": {"the_layer_alone": 4.26, "with_it": 4.15}, "wavenumbers_cm-1": "166 278 384", "to_the_nearest_spectators_Å": ["F1–C(l) 2.67", "F1–C(l) 3.39", "F1–C(l) 3.40"], "structure_Å": "F1 0.00 0.00 0.83; Al(s) 1.45 -0.04 -0.36; Al(s) -1.52 0.08 -0.30; C(l) 0.02 0.06 -1.84; C(l) -2.62 -1.55 -0.65; C(l) -2.45 1.77 -0.72"}, "notes_on_the_results": {"doubts": ["F*, with the layer, moves an atom of the slab by about 2.12 Å, so it doesn't simply lie on the face as that was cut.", "In rev-vdW-DF2 1 of 5 starts of F* didn't stay as they were. The lowest of those moved an atom of the surface by 2.5 Å, 0.06 eV above the given state."]}, "run_times": ["a search for a fragment's layers with the learned potential PET-MAD (102 atoms): 2,537 s on 16 vCPUs (AMD EPYC).", "anneals by molecular dynamics, and relaxations with a learned potential, and not DFT (96 atoms): 113 s on one shared H100.", "relaxations with a learned potential, and not DFT, 2 runs (96 to 97 atoms): 2 s each on one shared H100.", "rev-vdW-DF2 relaxation of a slab in our DFT code, 10 runs (96 to 97 atoms): 62 to 399 s each on 16 vCPUs (AMD EPYC, Intel Xeon).", "rev-vdW-DF2 single point on a slab in our DFT code, with a search for lower electronic states, 5 runs (96 to 97 atoms): 28 to 313 s each on 16 vCPUs (AMD EPYC, Intel Xeon).", "a search for a fragment's poses with the learned potential PET-MAD (85 atoms): 61 s on 16 vCPUs (AMD EPYC).", "a search for a fragment's poses among spectators with the learned potential PET-MAD (97 atoms): 977 s on 16 vCPUs (Intel Xeon).", "r²SCAN+rVV10 single point on a slab in our DFT code, with a search for lower electronic states, 3 runs (96 to 97 atoms): 105 to 245 s each on 16 vCPUs (AMD EPYC, Intel Xeon).", "optB88-vdW single point on a slab in our DFT code, with a search for lower electronic states, 3 runs (96 to 97 atoms): 65 to 145 s each on 16 vCPUs (AMD EPYC, Intel Xeon).", "RPBE single point on a slab in our DFT code, with a search for lower electronic states, 3 runs (96 to 97 atoms): 49 to 75 s each on 16 vCPUs (AMD EPYC, Intel Xeon).", "rev-vdW-DF2 force constants of an adsorbate by finite differences in our DFT code (97 atoms): 145 s on 16 vCPUs (Intel Xeon)."]}